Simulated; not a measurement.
{"material": "amorphous Si₉₄Al₆ oxynitride with 81% N", "family": "silicate glasses and oxynitrides", "design": {"base": "Si", "second": "Al", "second_percent": 6, "third": null, "third_percent": 0, "fourth": null, "fourth_percent": 0, "nitrogen": 81}, "nominal_atomic_percent": {"Al": 2.5, "N": 47.28, "O": 11.09, "Si": 39.13}, "method": "One cell of this glass, which learned potentials quenched from the melt and DFT then relaxed. One cell's values scatter about the glass's. Springs kept the hot anions from pairing. So fast a quench leaves more disorder than a real glass has, and the composition may really crystallise or unmix. VASP then calculated the cells in r²SCAN+rVV10 at one k-point, without spin. A cell counts as relaxed if no force is over 0.15 eV/Å. A learned potential proposes how the ions follow a strain or a field, and directions in which it slides are pinned. That can leave one cell's modulus a fifth too high. The moduli are Voigt's averages, an upper bound. Neighbours are counted within 1.32 times the cation's usual distance to its three nearest anions, and their means are over the cations. The mean bond length averages each kind of bond's median. The formation energy is from the elements' crystals and molecules, whose runs had their own cutoff and k-meshes, with no correction. The electrons' responses are plain r²SCAN's. The spectrum is of independent electrons on a finer mesh, with the empty bands raised by HSE06's shift. Tauc's line is fitted where α is 30,000 to 200,000 per cm, and no gap is given where it ends well below the cells' lowest transitions. The index is at 633 nm, from ε∞ in a finite field, with that spectrum's dispersion.", "check_against_measurements": {"summary": "Against measurements on dense films and bulk glasses of oxides and oxynitrides, this method's mean error, and its root-mean-square error in a change, were: density 1% low and 5% (45 cases); Young's modulus 18% low and 21% (29 cases); index 1% high and 3% (34 cases); dielectric constant κ 3% low and 37% (76 cases); Tauc gap 13% low and 23% (31 cases, and 1 with no value). Over amorphous materials of all sorts, they were 1% high and 2% for 50 bond lengths, and 1% high and 13% for 53 coordination numbers. No formation energy or thermal conductivity was compared.", "properties": {"density": {"bar": "met", "least_change_taken_as_resolved": "12%"}, "Young's modulus": {"bar": "missed, with an error in a change of 21% (23% among films), against a bar of 11% and 64% for predicting no change", "least_change_taken_as_resolved": "26%"}, "refractive index": {"bar": "missed, with an error in a change of 4.1% among films, against a bar of 3.5% and 19% for predicting no change", "least_change_taken_as_resolved": "7%"}, "dielectric constant κ": {"bar": "missed, with an error in a change of 37% (45% among films), against a bar of 15% and 90% for predicting no change", "least_change_taken_as_resolved": "45%"}, "Tauc gap": {"bar": "missed, with an error in a change of 23%, against a bar of 9% and 39% for predicting no change", "least_change_taken_as_resolved": "26%"}, "mean bond length": {"bar": "missed, with an error in a change of 2.7% among films, against a bar of 2% and 22% for predicting no change", "least_change_taken_as_resolved": "4%"}, "mean coordination number": {"bar": "missed, with an error in a change of 13% (15% among films), against a bar of 10% and 69% for predicting no change", "least_change_taken_as_resolved": "17%"}}}, "atoms_in_the_cell": {"Al": 2, "N": 48, "O": 11, "Si": 40}, "density_g_per_cm3": 3.02, "youngs_modulus_gpa": 230.264, "mean_coordination": 4.119, "mean_bond_length_angstrom": 1.734, "formation_energy_ev_per_atom": -1.378, "static_dielectric_constant": 8.706, "refractive_index": 1.969, "tauc_gap_ev": 4.691, "bulk_modulus_gpa": 152.382, "shear_modulus_gpa": 92.242, "electronic_dielectric_constant": 3.778, "hse06_gap_between_levels_at_gamma_ev": 4.244, "failures": [], "structure_from_the_learned_potential": {"cubic_cell_side_angstrom": 10.372, "positions_angstrom": {"Al": [[9.183, 5.681, 10.168], [3.148, 9.465, 6.14]], "N": [[5.711, 6.312, 7.23], [1.528, 9.513, 5.154], [8.627, 2.77, 5.478], [1.534, 7.273, 6.636], [1.894, 4.755, 2.943], [8.008, 9.413, 8.627], [7.953, 4.049, 0.178], [0.323, 5.377, 9.154], [8.996, 9.911, 0.766], [0.356, 6.845, 3.976], [9.734, 0.725, 7.054], [7.592, 1.557, 9.668], [5.365, 6.309, 3.513], [9.06, 1.802, 1.79], [7.203, 3.678, 2.621], [2.321, 9.573, 0.467], [8.559, 9.141, 3.147], [6.036, 1.161, 7.61], [4.435, 0.241, 5.373], [0.041, 8.724, 8.623], [8.114, 6.533, 2.905], [2.788, 9.583, 8.033], [9.375, 4.171, 3.726], [9.389, 3.206, 8.197], [5.044, 3.305, 1.317], [4.208, 3.003, 8.998], [6.479, 8.251, 1.621], [2.599, 4.911, 7.844], [10.014, 4.876, 1.476], [6.857, 7.874, 5.091], [8.486, 5.786, 8.092], [4.159, 7.758, 1.109], [3.749, 2.797, 3.831], [3.344, 5.244, 5.28], [6.667, 3.767, 8.005], [5.236, 10.012, 9.815], [0.401, 4.67, 6.229], [7.438, 0.13, 5.439], [2.347, 7.174, 9.419], [9.379, 8.585, 5.924], [3.093, 1.4, 0.207], [1.558, 2.502, 1.896], [4.102, 2.931, 6.616], [2.487, 4.375, 0.186], [1.139, 2.339, 4.638], [5.901, 3.415, 4.615], [8.884, 7.387, 0.443], [2.756, 0.476, 3.138]], "O": [[5.994, 5.748, 0.884], [4.233, 7.85, 5.668], [7.502, 5.289, 5.192], [0.636, 0.05, 2.456], [5.503, 1.179, 2.998], [1.619, 2.297, 7.875], [1.539, 7.029, 1.539], [10.354, 1.303, 9.7], [2.944, 7.344, 3.604], [9.726, 0.614, 4.287], [5.749, 9.162, 7.129]], "Si": [[1.975, 5.483, 9.318], [9.629, 5.758, 3.125], [8.156, 7.989, 1.891], [6.979, 6.471, 4.185], [1.959, 5.561, 6.421], [9.35, 9.437, 7.467], [4.015, 6.632, 4.557], [5.314, 8.926, 0.67], [5.895, 0.181, 6.237], [8.093, 9.011, 4.822], [5.49, 2.84, 2.969], [1.305, 4.132, 1.402], [6.979, 5.382, 7.571], [8.854, 3.49, 1.958], [8.974, 1.126, 0.21], [1.658, 8.209, 8.227], [6.478, 4.226, 1.091], [2.102, 3.08, 3.413], [2.115, 0.73, 1.514], [0.065, 1.871, 8.167], [3.294, 10.322, 9.581], [2.953, 3.255, 7.844], [2.522, 7.901, 0.579], [4.319, 3.743, 5.189], [7.607, 3.786, 4.46], [9.149, 8.762, 9.853], [6.729, 0.239, 8.906], [5.763, 7.719, 6.432], [1.185, 0.479, 4.09], [3.696, 3.016, 0.218], [9.343, 0.155, 2.467], [1.737, 6.453, 3.042], [0.57, 8.071, 5.358], [5.409, 6.874, 1.877], [7.901, 3.138, 9.035], [10.227, 3.458, 5.085], [8.823, 1.121, 5.638], [9.864, 4.827, 7.785], [4.136, 0.987, 3.9], [5.35, 2.712, 7.787]]}}, "structure_relaxed_by_dft": {"cubic_cell_side_angstrom": 10.366, "positions_angstrom": {"Al": [[9.167, 5.673, 10.151], [3.144, 9.461, 6.135]], "N": [[5.696, 6.332, 7.256], [1.53, 9.505, 5.147], [8.623, 2.76, 5.471], [1.538, 7.272, 6.634], [1.899, 4.752, 2.934], [8.005, 9.409, 8.626], [7.939, 4.057, 0.158], [0.321, 5.374, 9.148], [8.988, 9.899, 0.768], [0.359, 6.838, 3.979], [9.738, 0.717, 7.051], [7.579, 1.553, 9.654], [5.36, 6.31, 3.521], [9.047, 1.792, 1.797], [7.214, 3.683, 2.621], [2.318, 9.564, 0.462], [8.558, 9.131, 3.147], [6.034, 1.169, 7.595], [4.434, 0.238, 5.362], [0.044, 8.71, 8.619], [8.106, 6.536, 2.91], [2.792, 9.579, 8.024], [9.364, 4.178, 3.733], [9.379, 3.201, 8.176], [5.051, 3.303, 1.312], [4.204, 2.995, 8.993], [6.467, 8.257, 1.622], [2.6, 4.904, 7.838], [10.004, 4.859, 1.478], [6.848, 7.87, 5.096], [8.475, 5.772, 8.103], [4.149, 7.752, 1.112], [3.753, 2.788, 3.816], [3.345, 5.241, 5.277], [6.654, 3.771, 7.985], [5.221, 10.011, 9.8], [0.403, 4.675, 6.226], [7.438, 0.131, 5.431], [2.351, 7.166, 9.41], [9.374, 8.575, 5.924], [3.083, 1.402, 0.211], [1.556, 2.5, 1.886], [4.093, 2.933, 6.605], [2.484, 4.372, 0.18], [1.141, 2.34, 4.638], [5.901, 3.414, 4.598], [8.877, 7.376, 0.446], [2.756, 0.474, 3.131]], "O": [[5.988, 5.747, 0.894], [4.227, 7.853, 5.676], [7.494, 5.29, 5.202], [0.642, 0.054, 2.452], [5.515, 1.167, 2.991], [1.615, 2.293, 7.875], [1.538, 7.017, 1.539], [10.337, 1.312, 9.705], [2.942, 7.346, 3.609], [9.73, 0.606, 4.286], [5.761, 9.171, 7.131]], "Si": [[1.975, 5.479, 9.306], [9.618, 5.766, 3.121], [8.145, 7.991, 1.886], [6.975, 6.468, 4.188], [1.96, 5.561, 6.42], [9.346, 9.426, 7.465], [4.012, 6.634, 4.562], [5.304, 8.915, 0.657], [5.895, 0.19, 6.222], [8.089, 9.001, 4.822], [5.495, 2.832, 2.954], [1.307, 4.131, 1.401], [6.962, 5.395, 7.586], [8.864, 3.482, 1.982], [8.952, 1.119, 0.213], [1.665, 8.206, 8.222], [6.484, 4.227, 1.087], [2.104, 3.073, 3.407], [2.11, 0.722, 1.511], [0.058, 1.864, 8.164], [3.3, 10.32, 9.572], [2.949, 3.25, 7.839], [2.517, 7.889, 0.576], [4.318, 3.739, 5.174], [7.607, 3.786, 4.465], [9.145, 8.748, 9.847], [6.712, 0.236, 8.892], [5.76, 7.729, 6.439], [1.187, 0.482, 4.095], [3.689, 3.018, 0.219], [9.339, 0.148, 2.469], [1.741, 6.448, 3.046], [0.572, 8.067, 5.357], [5.401, 6.876, 1.887], [7.888, 3.138, 9.016], [10.222, 3.462, 5.086], [8.825, 1.113, 5.636], [9.859, 4.823, 7.778], [4.14, 0.978, 3.888], [5.339, 2.712, 7.776]]}}, "run_times": ["melt and quench on the learned potential PET-MAD-S 1.6 (with VASP's single points, to correct its pressure), 6 runs (96 to 103 atoms): 6,168 to 6,521 s each on 4 vCPUs (AMD EPYC).", "r²SCAN+rVV10 relaxation in VASP, 6 runs (96 to 103 atoms): 171 to 472 s each on 16 vCPUs (AMD EPYC, Intel Xeon).", "r²SCAN response to a field in VASP, 4 runs (96 to 103 atoms): 891 to 1,230 s each on 16 vCPUs (AMD EPYC).", "r²SCAN+rVV10 force constants in VASP, 4 runs (96 to 103 atoms): 361 to 569 s each on 16 vCPUs (AMD EPYC, Intel Xeon).", "r²SCAN+rVV10 elastic constants in VASP, 6 runs (96 to 103 atoms): 626 to 773 s each on 16 vCPUs (AMD EPYC, Intel Xeon).", "HSE06 levels in VASP, 4 runs (96 to 103 atoms): 86 to 145 s each on 16 vCPUs (AMD EPYC, Intel Xeon).", "r²SCAN optical spectrum in VASP, 4 runs (96 to 103 atoms): 323 to 638 s each on 16 vCPUs (AMD EPYC, Intel Xeon)."]}